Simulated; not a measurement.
{"formula": "Hf6PdSe2", "space_group": "P-62m", "property": "optical response and colour of a metal", "method": {"name": "r²SCAN", "program": "dft", "known_error": "In our tests on 21 metals, its reflectance near 633 nm missed the measured one by 4 percentage points in the median, but by 19 to 28 in copper, TiN and AuAl₂, and in an earlier test by 38 in VN."}, "notes": ["The spectrum is that of independent particles, without local fields or spin–orbit coupling. The free electrons' damping isn't calculated, but taken as 0.1 eV. The transitions between bands are smeared by 0.1 eV, and their lifetimes, which would smooth peaks and dips, are left out.", "A reflectance is a flat surface's at normal incidence, and the colour is that of its mirror reflection in daylight. They and ε are means over polarisations. The film is free-standing and has that mean ε, and the sunlight is AM1.5G. The sphere is far smaller than the wavelength, and a value for a range is a mean over photon energy.", "The lowest plasmon is taken as the first energy at which ε₁ rises through zero with an ε₂ under 2, or under 5 if that zero is sharp. The strongest peak of energy loss can lie far higher. Over 8 eV ε₁ often grazes zero, so the plasmon can be many eV wide, and another zero could have counted. Its energy hasn't been tested against measurement."], "caution": "Some of these results are doubtful; see the notes after them.", "values": {"unscreened_plasma_energy_of_free_electrons_eV": 3.05, "least_unscreened_plasma_energy_over_polarisations_eV": 1.16, "polarisation_of_plasmon_and_onset": "along c", "lowest_plasmon_eV": 18.9, "interband_onset_eV": null, "reflectance_percent": {"450 nm": 50, "550 nm": 57, "633 nm": 58, "650 nm": 59}, "permittivity_at_633_nm": {"ε1": -2.1, "ε2": 23}, "interband_ε2": {"0.5 eV": 72, "0.75 eV": 51, "1 eV": 34, "1.25 eV": 33, "1.5 eV": 34, "2 eV": 22, "3 eV": 15, "5 eV": 9.7}, "plasmonic_quality_−ε1/ε2_at_633_nm": 0.09, "colour_CIELAB": {"L*": 80, "a*": -2, "b*": 6, "C*": 6}, "sunlight_absorbed_by_an_opaque_piece_percent": 41, "daylight_through_a_10_nm_film_percent": 21, "width_of_hyperbolic_range_eV": 0.0, "absorption_of_a_small_sphere_in_water_um2_per_um3": {"400 to 700 nm": 14, "700 to 1350 nm": 4.0}, "mean_interband_ε2_from_800_to_2500_nm": 41}, "structure": {"cell": {"a": 7.453, "c": 3.627}, "sites": [["Hf", "3f", 0.4137, 0, 0], ["Hf", "3g", 0.7435, 0, 0.5], ["Pd", "1a", 0, 0, 0], ["Se", "2d", "1/3", "2/3", 0.5]], "relaxed_in": "r²SCAN", "starting_structure": "a guess, made by putting other elements into a known structure and scaling its cell"}, "ground_state": {"method": "r²SCAN", "program": "dft", "energy_above_hull_meV_per_atom": 156, "magnetic_order": "none"}, "notes_on_the_results": {"notes": ["The free electrons' plasma energy is 3.05 eV (1.2 across c and 5.0 along c). The plasmon is given for light polarised along c, where the crystal conducts best. That polarisation's ε₁ first rises through zero at 1.15 eV, but with an ε₂ of 29 that is too damped to count as a plasmon. The lowest zero that is sharp, or has little loss, is the plasmon at 18.90 eV.", "For light polarised along c, the ε₂ of the transitions between bands is already over 1 at 0.3 eV, the lowest energy that is looked at, so no onset is given. A clear window, in which it stays under 1 just above the plasmon, is looked for only where the plasmon lies under 5 eV.", "At 633 nm, by axis, ε is 1.7 + 23i across c and −9.8 + 24i along c. Depending on the polarisation, it reflects 55% across c and 65% along c, a contrast of 11 points by the unrounded values.", "The absorption of a small sphere of it in water has no strong, clear peak between 0.5 and 5 eV, but rises to 50 μm² per μm³ by 5 eV. The sphere's plasmon needs ε₁ near −3.5 and a small ε₂.", "From 1.46 eV to 2.45 eV, ε₁ is negative for one polarisation and positive for another, and that is the widest of several such stretches. But to count as hyperbolic it has to be larger in size than ε₂ in both, and no such range is 0.05 eV wide. Within that stretch it comes nearest at 1.60 eV, where ε is 5.9 + 31i across c and −7.6 + 38i along c.", "Its free electrons move almost only along one direction. Such a metal often opens a gap by a Peierls distortion, which needs a larger cell or less symmetry than the relaxation allows."]}, "run_times": {"this_property": ["r²SCAN single point with independent-particle optics (9 atoms, 432 k-points, 190 bands, k·p interpolation between the k-points): 4.2 min on 4 vCPUs (Intel Xeon)."]}}